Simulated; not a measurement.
{"step": "RhCl(CO)2* → Rh(CO)2* + Cl*", "covered_by": "N(CH3)2*, 6 in the cell, or 3.8 a nm²", "face": "MnP-type RhSi(011)", "about": "Part of a network of reactions for the thermal atomic layer deposition of RhSi on itself. The slab was cut from the crystal at rev-vdW-DF2's lattice (a = 5.570, b = 3.107, c = 6.393 Å), and is 7.0 Å thick, with its lowest 50% of atoms held and Si outermost. In rev-vdW-DF2 it had the lowest surface energy of 38 endings of 9 low-index faces that aren't polar, each in its smallest cell, at chemical potentials midway between those of the film's equilibria with its two neighbouring solids. In rev-vdW-DF2's tests of this slab with Cl, CO and an adatom, a finer k-mesh than the energies' moved an energy of adsorption by up to 0.02 eV (1.2%), and more held layers by 0.05 eV (3.8%), where the percentages are of those energies' mean size. The film is taken to be this form of the crystal, though it may grow in another, or be amorphous.", "method": "Plane-wave PAW DFT in our DFT code. rev-vdW-DF2 made the structures and vibrations, from starts that learned potentials proposed, and r²SCAN+rVV10, optB88-vdW and RPBE are single points on those structures. optB88-vdW is close kin to rev-vdW-DF2, so their agreement shows little. RPBE has no dispersion, so it binds large fragments too weakly, to the slab and to each other. A star marks what is adsorbed. Energies are electronic, with no zero-point energy unless they say so. PET-MAD ran with D3 dispersion. The slab is Rh48Si48, with its lowest 48 atoms held, in a cell of 1.58 nm² by 25 Å, with a dipole correction. Its k-mesh is 2×2 shifted for structures and 2×2 shifted for energies, which are extrapolated from a Gaussian smearing of 0.2 eV. Each energy had a search for lower electronic states. rev-vdW-DF2's also tested for a magnet, and the other methods have spin only where it found one. In a bond or a structure the slab's atoms are marked (s) and the layer's (l), and z is from the slab's highest atom under the layer alone. Atoms count as bonded within 1.22 times the sum of their covalent radii plus 0.1 Å, and hollows of different stacking aren't told apart. Wavenumbers are with the slab held still, so by the reduced mass the stretch of a bond to one of its atoms is too low, by up to about half where that atom is much the lighter. The layer is held still too, so the stretch of a heavy atom's bond to one of its light atoms can be several times too low. The layer's copies are spectators, and whatever the equation names is added to them. Every structure has that same count, which stay whole on the slab but are arranged anew, and its energy is taken against the layer alone, as its own search arranged it, which needn't be the lowest way. What is added can squeeze the spectators into the rest of a small cell, which can cost more than on a wide face at this coverage. Only a metal atom that is added, bare or in a complex, may bond to spectators, and not if one of its ligands is their like. Any other bond to one counts as another species, and so as another step. Whether such a layer would form, or last at a process's temperature, isn't tested here. Each reactant and product is at its lowest found, in a cell of its own with the whole layer. But RhCl(CO)2* was sought by landing the free molecule, so a lower form may lie behind a barrier. A path may pass through such a form, and the values still count from the given one.", "the_layer_alone_in_rev-vdW-DF2": {"copies_by_their_bonds": {"N to 1 Si": 6}}, "search": "The learned potential PET-MAD began 18 scans and 40 guesses with the bonds half made, tried tops in 64 further arrangements of the spectators, and refined the lowest. DFT tried 3 of its lowest paths, and a lower one may exist. Moves between sites, of the spectators too, are taken to be faster than the step.", "known_errors": ["Against 15 barriers of small molecules on Ru, Rh, Ir and NiAl, derived from measurements (three are those of functionals that match molecular beams, one of them RPBE), the mean absolute error was 0.41 eV (46% of the mean size) in rev-vdW-DF2, 0.50 (55%) in r²SCAN+rVV10, 0.35 (39%) in optB88-vdW and 0.16 (18%) in RPBE. On average rev-vdW-DF2 put the 7 from the gas 0.56 eV (77%) too low, the 5 splittings on the surface 0.29 eV (31%) too low and the 3 recombinations 0.28 eV (22%) too high. In rev-vdW-DF2, 29 differences between them of over 0.2 eV (0.87 on average) were 58% off, and 86% had the right sign. So rev-vdW-DF2 missed our pass mark (0.2 eV and 25%, with differences under 50% off and 85% right in sign). RPBE met it. Trends between faces are barely tested. No measured case had a halogen, a precursor or a large ligand, or was on Mo or a silicide.", "In all 26 whole reactions that were checked against tabulated enthalpies (of metal halides, carbonyls and RuO₄), all four methods put the way from the gaseous precursor to the film too far uphill, by a mean 1.6 to 1.9 eV a molecule (47% to 57% of the mean size). Their spread doesn't show this error, and how it's shared among the steps is unknown.", "That check is of clean faces. Among spectators only two values were checked, water's binding among O on Ru and CO's barrier to burning among O on Rh (with 0.44 of a layer, against the measured 0.5), and the mean absolute error was 0.18 eV (20% of the mean size) in rev-vdW-DF2, 0.33 (37%) in r²SCAN+rVV10, 0.18 (21%) in optB88-vdW and 0.27 (30%) in RPBE. These are too few for a pass.", "A lower arrangement may exist. A fragment that is no step's reactant has seldom had such a start.", "Of 161 random states and tops on covered faces, a search twice as long from another seed found one lower by over 0.1 eV for 29 (18%), by 1.12 eV at most, and only a higher one for 25. It found one for 1 of the 2 that had none.", "In 14 random cases with no spin in the narrower cells, VASP's r²SCAN+rVV10 gave the saddles' heights over their two ends within 0.008 eV of this program's on average (1.0% of their mean size), and 0.04 eV at worst."], "outcome": "The top is a saddle that was converged on DFT's forces, with a negative curvature along its mode. DFT relaxations from its two sides gave the structures before and after it. Those could stop at 0.05 eV/Å, so either may be a shelf and no true minimum.", "top_above_the_reactants_eV": {"covered": {"rev-vdW-DF2": 0.31, "r²SCAN+rVV10": 0.33, "optB88-vdW": 0.27, "RPBE": 0.19, "range": "0.14 eV, 51% of their mean size (0.06 eV without RPBE)"}, "clean": {"rev-vdW-DF2": 0.17, "r²SCAN+rVV10": 0.21, "optB88-vdW": 0.09, "RPBE": 0.06}}, "top_above_the_free_molecule_eV": {"covered": {"rev-vdW-DF2": -3.02, "r²SCAN+rVV10": -3.4, "optB88-vdW": -3.08, "RPBE": -0.66, "range": "2.74 eV, 108% of their mean size (0.38 eV without RPBE)", "signs": "agree"}, "clean": {"rev-vdW-DF2": -3.36, "r²SCAN+rVV10": -3.62, "optB88-vdW": -3.36, "RPBE": -1.94}}, "rise_of_the_top_from_the_clean_face_eV": {"rev-vdW-DF2": 0.34, "r²SCAN+rVV10": 0.21, "optB88-vdW": 0.29, "RPBE": 1.28, "range": "1.07 eV, 202% of their mean size (0.13 eV without RPBE)", "signs": "agree"}, "entrance": "PET-MAD pressed the molecule through the layer onto the slab and lifted it off in several ways, and DFT relaxed only the highest point of the lowest one or two, with the height of its centre held and springs that keep its bonds from stretching far, which can raise it. A point whose layer then moved by over 0.8 Å is passed over, so the easiest way in may be lower. It lay 6.1 Å from the slab, and at -0.29 eV against the free molecule in rev-vdW-DF2. So no clear barrier over the gas was seen, but the potential may hide one further in. The layer moved by up to 0.7 Å in that relaxation, so a point further in may lie higher.", "rates": {"about": "By transition-state theory, at kT/h over the highest in free energy of the top and the two sides, with no tunnelling, diffusion or count of equivalent paths. Where two fragments meet, a constant is per site, and is to be multiplied by both coverages. The adsorbate's atoms vibrate harmonically on a rigid slab, with imaginary modes and those under 50 cm⁻¹ raised to that, which understates the entropy of what is loosely bound. They leave out the layer's own vibrations and the entropy of its arrangements. The products apart have no energy here, so no rise to them is counted.", "°C": [200, 300, 400], "forward": {"rev-vdW-DF2_zero_point_change_to_the_top_eV": -0.01, "rev-vdW-DF2_prefactor_over_the_top_at_300_°C_per_s": "9.1e+12", "log10_rate_constant_per_s": {"rev-vdW-DF2": [9.8, 10.3, 10.8], "r²SCAN+rVV10": [9.5, 10.2, 10.6], "optB88-vdW": [10.2, 10.7, 11.1], "RPBE": [11.0, 11.4, 11.6], "range": [1.5, 1.2, 1.0], "range_without_RPBE": [0.7, 0.5, 0.5]}}, "from_the_gas": {"about": "Of an ideal gas that is trapped at every collision, and then either leaves or takes this step, on 15 sites a nm². It assumes a free way to where the path begins, which may be a ready hole in the layer, so the real chance may be orders of magnitude lower.", "collisions_per_site_and_s_at_10_Pa": [5800.0, 5300.0, 4900.0], "log10_chance_per_collision_if_the_way_in_is_free": {"rev-vdW-DF2": [0.0, 0.0, 0.0], "r²SCAN+rVV10": [0.0, 0.0, 0.0], "optB88-vdW": [0.0, 0.0, 0.0], "RPBE": [-0.2, -1.0, -1.7], "range": [0.2, 1.0, 1.7], "range_without_RPBE": [0.0, 0.0, 0.0]}}}, "in_rev-vdW-DF2": {"apart": {"RhCl(CO)2*": "Rh to 4 Rh and 2 Si; C to 1 Rh (×2); Cl to 1 Si"}, "along_the_path": {"before": {"eV_against_the_top_on_the_structures_mesh": -0.3, "parting_Rh1–Cl6_Å": 2.67, "bonded": "Rh to 4 Rh and 2 Si; C to 1 Rh (×2); Cl to 1 Si"}, "top": {"eV_against_the_top_on_the_structures_mesh": 0.0, "parting_Rh1–Cl6_Å": 2.81, "bonded": "Rh to 4 Rh and 2 Si; C to 1 Rh; Cl to 1 Si"}, "after": {"eV_against_the_top_on_the_structures_mesh": -0.25, "parting_Rh1–Cl6_Å": 3.54, "bonded": "Rh to 4 Rh and 2 Si; C to 1 Rh; Cl to 1 Si"}}, "at_the_top": {"bonds_to_the_slab_Å": {"Rh1–Si(s)": [2.38, 2.48], "Rh1–Rh(s)": [2.71, 2.83, 2.88, 2.94], "C2–Rh(s)": [2.07], "Cl6–Si(s)": [2.22]}, "own_bonds_Å": {"Rh1–C2": 2.02, "C2–O3": 1.18, "Rh1–C4": 1.88, "C4–O5": 1.16, "Rh1–Cl6": 2.81}, "bader_charge_e": -1.13, "bader_charges_e": {"Rh1": 0.03, "C2": 0.8, "O3": -1.13, "C4": 0.94, "O5": -1.13, "Cl6": -0.65}, "work_function_eV": {"the_layer_alone": 3.89, "with_it": 4.21}, "wavenumbers_cm-1": "52 85 102 114 120 140 148 162 203 241 332 358 371 415 463 479 1786 1956", "to_the_nearest_spectators_Å": ["C4–H(l) 2.41", "O5–H(l) 2.42", "Cl6–H(l) 2.74"], "structure_Å": "Rh1 0.00 0.00 0.74; C2 -0.02 1.97 1.22; O3 0.21 2.66 2.15; C4 -1.08 -0.92 1.96; O5 -1.54 -1.49 2.86; Cl6 2.09 -1.18 2.21; Si(s) -0.15 -0.04 -1.74; Rh(s) -2.42 -0.27 -0.91; Rh(s) 1.93 1.08 -1.09; Rh(s) -0.74 2.17 -0.71; Rh(s) -0.36 -2.30 -0.87; Si(s) 1.86 -1.29 0.00; H(l) -2.95 0.52 2.49; H(l) -3.39 -3.01 3.21; H(l) 2.26 -3.84 2.80"}}, "doubts": ["Some of these results are doubtful; see the notes after them."], "notes_on_the_results": {"doubts": ["On PET-MAD 30 of 112 starts of RhCl(CO)2* on the clean face broke up, so it may split as it lands. Its state is only the lowest that stayed whole.", "On a rigid slab the saddle has no imaginary mode, so its lowest one is left out of the rates."]}, "run_times": ["a search for a fragment's layers with the learned potential PET-MAD (186 atoms): 5,794 s on 16 vCPUs (AMD EPYC).", "anneals by molecular dynamics, and relaxations with a learned potential, and not DFT (150 atoms): 97 s on one shared H100.", "relaxations with a learned potential, and not DFT (150 atoms): 2 s on one shared H100.", "rev-vdW-DF2 relaxation of a slab in our DFT code, 5 runs (150 atoms): 252 to 862 s each on 16 vCPUs (AMD EPYC, Intel Xeon).", "rev-vdW-DF2 single point on a slab in our DFT code, with a search for lower electronic states, 3 runs (150 to 156 atoms): 92 to 587 s each on 16 vCPUs (AMD EPYC, Intel Xeon).", "a search for a fragment's poses with the learned potential PET-MAD (102 atoms): 1,365 s on 16 vCPUs (AMD EPYC).", "a search for a step's saddles with the learned potential PET-MAD, 2 runs (102 to 156 atoms): 859 to 2,339 s each on 16 vCPUs (AMD EPYC).", "a search for a fragment's poses among spectators with the learned potential PET-MAD (156 atoms): 2,166 s on 16 vCPUs (Intel Xeon).", "rev-vdW-DF2 search for a saddle and its ends in our DFT code, with the learned potential PET-MAD choosing the steps (156 atoms): 2,865 s on 16 vCPUs (Intel Xeon).", "r²SCAN+rVV10 single point on a slab in our DFT code, with a search for lower electronic states, 2 runs (150 to 156 atoms): 163 s each on 16 vCPUs (AMD EPYC).", "optB88-vdW single point on a slab in our DFT code, with a search for lower electronic states, 2 runs (150 to 156 atoms): 40 to 109 s each on 16 vCPUs (AMD EPYC, Intel Xeon).", "RPBE single point on a slab in our DFT code, with a search for lower electronic states, 2 runs (150 to 156 atoms): 39 to 90 s each on 16 vCPUs (AMD EPYC, Intel Xeon).", "rev-vdW-DF2 force constants of an adsorbate by finite differences in our DFT code (156 atoms): 930 s on 16 vCPUs (AMD EPYC)."]}